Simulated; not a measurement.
{"material": "amorphous Hf₀.₆La₀.₄O₁.₈ on 4H-SiC", "family": "amorphous insulators on GaN and silicon carbide", "design": {"channel": "4H-SiC", "host": "Hf", "guest": "La", "share": 0.4, "nitrogen": 0}, "what": "one periodic stack of amorphous Hf₀.₆La₀.₄O₁.₈ and 4H-SiC(0001), with two interfaces", "formula": "Hf18La12C120H24O66Si120", "method": "Quenched from the melt with the learned potential PET-MAD, and partly relaxed in r²SCAN with the channel's inner planes held. The barriers use this stack's line-up, HSE06 edges for the channel, and dielectric-dependent PBE0 edges for the vibrating glass. The channel is two mirrored halves, whose backs are capped with hydrogen and face each other across a gap.", "check_against_measurements": {"summary": "Barriers for holes were compared with 18 photoemission values from three groups, mostly of simple oxides on GaN. A change of insulator within one group's values was 0.63 eV off, against 1.03 eV for predicting no change, but among the metal oxides alone it was hardly better than predicting no change. Barriers for electrons failed the same check (1.6 eV off, no better than no change), and oxynitrides, the interface's own dipole and the other properties are unchecked.", "properties": {"barrier for holes": {"bar": "missed, with an error in a change of 0.63 eV, where 0.5 was allowed and predicting no change gives 1.03", "least_change_taken_as_resolved": "0.65 eV"}}, "failed": {"barrier for electrons": "an error in a change of 1.63 eV, against a bar of 0.50 and 1.60 for predicting no change"}}, "known_limit": "Against 12 measured cases on GaN and SiC, ten of this method's conduction edges were within about 0.8 eV, as often high as low. MgO's was about 3 eV too low, and that of an oxide of Al and Ti 1.5 eV too high. So a change in the barrier for electrons between insulators was no better than predicting none.", "caveats": ["By our own rule, a cell is partly crystallised if its cations' strongest Bragg peak is over half a perfect crystal's. Glassy ones have 0.15 to 0.4 of it, and some lie between.", "The hybrid's gaps of these glasses can miss those of real films by about 2 eV either way. Silica's is 9.9 eV against a measured 8.9 (Afanas'ev and Stesmans, 2000), and MgO's barriers on GaN are 2.3 eV for holes and 0.1 for electrons, against a measured 1.2 and 2.8 (Supardan and colleagues, 2019)."], "against_photoemission": "This very pair wasn't compared. In the check's HfO₂ on 4H-SiC, the insulator's conduction edge over the channel's valence edge is 0.23 eV above one group's measured value, and the barrier for holes is 0.57 eV above one group's measured value. This design may miss by another amount.", "quench_ps": 13.8, "partly_crystallised": false, "strongest_bragg_peak_of_the_cations": 0.369, "barriers_ev": {"electrons": 0.456, "holes": 2.238}, "r2scan_gap_at_one_k_point_ev": 2.386, "largest_force_left_ev_angstrom": 0.128, "structure_from_learned_potential": {"lattice_angstrom": [[9.228, 5.328, 0.0], [-9.228, 5.328, 0.0], [0.0, 0.0, 44.722]], "sites_fractional": [["Si", 0.0011, 0.4968, 0.6155], ["Si", 0.1655, 0.8304, 0.6129], ["Si", 0.9959, 0.9927, 0.612], ["Si", 0.1637, 0.3288, 0.6119], ["Si", 0.332, 0.6645, 0.6121], ["Si", 0.3329, 0.164, 0.6147], ["Si", 0.4977, 0.4974, 0.6121], ["Si", 0.6654, 0.8281, 0.6118], ["Si", 0.499, 0.9978, 0.6125], ["Si", 0.6683, 0.3281, 0.6142], ["Si", 0.8316, 0.6611, 0.6118], ["Si", 0.8306, 0.1598, 0.6106], ["C", 0.1649, 0.6639, 0.5993], ["C", 0.3328, 0.999, 0.5994], ["C", 0.1658, 0.1619, 0.5995], ["C", 0.3301, 0.4963, 0.5984], ["C", 0.4998, 0.8319, 0.5987], ["C", 0.5001, 0.3295, 0.6002], ["C", 0.6647, 0.6624, 0.5981], ["C", 0.8316, 0.9942, 0.5977], ["C", 0.665, 0.1625, 0.5983], ["C", 0.8335, 0.4947, 0.5998], ["C", 0.9993, 0.8294, 0.5985], ["C", 0.998, 0.3298, 0.599], ["Si", 0.1658, 0.666, 0.5569], ["Si", 0.3333, 0.0003, 0.5568], ["Si", 0.1669, 0.1658, 0.5567], ["Si", 0.3325, 0.4994, 0.5563], ["Si", 0.5, 0.8334, 0.5564], ["Si", 0.5001, 0.3323, 0.5571], ["Si", 0.6662, 0.6658, 0.5562], ["Si", 0.833, 0.9988, 0.5559], ["Si", 0.6661, 0.1661, 0.5563], ["Si", 0.8335, 0.4987, 0.5571], ["Si", 0.0001, 0.8327, 0.5564], ["Si", 0.9998, 0.3334, 0.5566], ["C", 0.1667, 0.5, 0.5425], ["C", 0.3333, 0.8333, 0.5425], ["C", 0.1667, 1.0, 0.5425], ["C", 0.3333, 0.3333, 0.5425], ["C", 0.5, 0.6667, 0.5425], ["C", 0.5, 0.1667, 0.5425], ["C", 0.6667, 0.5, 0.5425], ["C", 0.8333, 0.8333, 0.5425], ["C", 0.6667, 1.0, 0.5425], ["C", 0.8333, 0.3333, 0.5425], ["C", 0.0, 0.6667, 0.5425], ["C", 0.0, 0.1667, 0.5425], ["Si", 0.1667, 0.5, 0.5002], ["Si", 0.3333, 0.8333, 0.5002], ["Si", 0.1667, 1.0, 0.5002], ["Si", 0.3333, 0.3333, 0.5002], ["Si", 0.5, 0.6667, 0.5002], ["Si", 0.5, 0.1667, 0.5002], ["Si", 0.6667, 0.5, 0.5002], ["Si", 0.8333, 0.8333, 0.5002], ["Si", 0.6667, 1.0, 0.5002], ["Si", 0.8333, 0.3333, 0.5002], ["Si", 0.0, 0.6667, 0.5002], ["Si", 0.0, 0.1667, 0.5002], ["C", 0.1667, 0.6667, 0.4861], ["C", 0.3333, 0.0, 0.4861], ["C", 0.1667, 0.1667, 0.4861], ["C", 0.3333, 0.5, 0.4861], ["C", 0.5, 0.8333, 0.4861], ["C", 0.5, 0.3333, 0.4861], ["C", 0.6667, 0.6667, 0.4861], ["C", 0.8333, 0.0, 0.4861], ["C", 0.6667, 0.1667, 0.4861], ["C", 0.8333, 0.5, 0.4861], ["C", 0.0, 0.8333, 0.4861], ["C", 0.0, 0.3333, 0.4861], ["Si", 0.1667, 0.6667, 0.4439], ["Si", 0.3333, 0.0, 0.4439], ["Si", 0.1667, 0.1667, 0.4439], ["Si", 0.3333, 0.5, 0.4439], ["Si", 0.5, 0.8333, 0.4439], ["Si", 0.5, 0.3333, 0.4439], ["Si", 0.6667, 0.6667, 0.4439], ["Si", 0.8333, 0.0, 0.4439], ["Si", 0.6667, 0.1667, 0.4439], ["Si", 0.8333, 0.5, 0.4439], ["Si", 0.0, 0.8333, 0.4439], ["Si", 0.0, 0.3333, 0.4439], ["C", 1.0, 0.5, 0.4299], ["C", 0.1667, 0.8333, 0.4299], ["C", 0.0, 0.0, 0.4299], ["C", 0.1667, 0.3333, 0.4299], ["C", 0.3333, 0.6667, 0.4299], ["C", 0.3333, 0.1667, 0.4299], ["C", 0.5, 0.5, 0.4299], ["C", 0.6667, 0.8333, 0.4299], ["C", 0.5, 1.0, 0.4299], ["C", 0.6667, 0.3333, 0.4299], ["C", 0.8333, 0.6667, 0.4299], ["C", 0.8333, 0.1667, 0.4299], ["Si", 1.0, 0.5, 0.3876], ["Si", 0.1667, 0.8333, 0.3876], ["Si", 0.0, 0.0, 0.3876], ["Si", 0.1667, 0.3333, 0.3876], ["Si", 0.3333, 0.6667, 0.3876], ["Si", 0.3333, 0.1667, 0.3876], ["Si", 0.5, 0.5, 0.3876], ["Si", 0.6667, 0.8333, 0.3876], ["Si", 0.5, 1.0, 0.3876], ["Si", 0.6667, 0.3333, 0.3876], ["Si", 0.8333, 0.6667, 0.3876], ["Si", 0.8333, 0.1667, 0.3876], ["C", 0.1667, 0.6667, 0.3735], ["C", 0.3333, 0.0, 0.3735], ["C", 0.1667, 0.1667, 0.3735], ["C", 0.3333, 0.5, 0.3735], ["C", 0.5, 0.8333, 0.3735], ["C", 0.5, 0.3333, 0.3735], ["C", 0.6667, 0.6667, 0.3735], ["C", 0.8333, 0.0, 0.3735], ["C", 0.6667, 0.1667, 0.3735], ["C", 0.8333, 0.5, 0.3735], ["C", 0.0, 0.8333, 0.3735], ["C", 0.0, 0.3333, 0.3735], ["H", 0.1667, 0.6667, 0.3495], ["H", 0.3333, 0.0, 0.3495], ["H", 0.1667, 0.1667, 0.3495], ["H", 0.3333, 0.5, 0.3495], ["H", 0.5, 0.8333, 0.3495], ["H", 0.5, 0.3333, 0.3495], ["H", 0.6667, 0.6667, 0.3495], ["H", 0.8333, 0.0, 0.3495], ["H", 0.6667, 0.1667, 0.3495], ["H", 0.8333, 0.5, 0.3495], ["H", 0.0, 0.8333, 0.3495], ["H", 0.0, 0.3333, 0.3495], ["Si", 0.0042, 0.5082, 0.0001], ["Si", 0.1692, 0.8376, 0.9997], ["Si", 0.9973, 0.9984, 0.0001], ["Si", 0.1689, 0.3393, 0.9992], ["Si", 0.3326, 0.6711, 0.0006], ["Si", 0.3303, 0.1677, 0.998], ["Si", 0.5019, 0.5026, 0.9991], ["Si", 0.6638, 0.8365, 0.0002], ["Si", 0.5025, 0.0041, 0.9989], ["Si", 0.6742, 0.3372, 0.9999], ["Si", 0.8378, 0.6699, 0.9996], ["Si", 0.8352, 0.1695, 0.9998], ["C", 0.167, 0.6709, 0.0146], ["C", 0.3355, 0.004, 0.0128], ["C", 0.1651, 0.1683, 0.0131], ["C", 0.336, 0.5036, 0.0139], ["C", 0.5003, 0.8373, 0.0142], ["C", 0.5022, 0.3341, 0.0123], ["C", 0.6695, 0.6706, 0.0129], ["C", 0.8323, 0.002, 0.0138], ["C", 0.6693, 0.1693, 0.0139], ["C", 0.8362, 0.5042, 0.0141], ["C", 0.0017, 0.8353, 0.0143], ["C", 0.0005, 0.3379, 0.0132], ["Si", 0.1664, 0.6672, 0.0565], ["Si", 0.3338, 0.0009, 0.0557], ["Si", 0.1666, 0.1669, 0.0558], ["Si", 0.3338, 0.5004, 0.0561], ["Si", 0.5001, 0.8341, 0.0563], ["Si", 0.5001, 0.3331, 0.0555], ["Si", 0.6671, 0.6674, 0.0559], ["Si", 0.833, 0.0004, 0.0563], ["Si", 0.667, 0.167, 0.0562], ["Si", 0.8339, 0.5008, 0.0564], ["Si", 0.0004, 0.8336, 0.0564], ["Si", 0.0001, 0.3342, 0.056], ["C", 0.1667, 0.5, 0.0703], ["C", 0.3333, 0.8333, 0.0703], ["C", 0.1667, 1.0, 0.0703], ["C", 0.3333, 0.3333, 0.0703], ["C", 0.5, 0.6667, 0.0703], ["C", 0.5, 0.1667, 0.0703], ["C", 0.6667, 0.5, 0.0703], ["C", 0.8333, 0.8333, 0.0703], ["C", 0.6667, 1.0, 0.0703], ["C", 0.8333, 0.3333, 0.0703], ["C", 0.0, 0.6667, 0.0703], ["C", 0.0, 0.1667, 0.0703], ["Si", 0.1667, 0.5, 0.1126], ["Si", 0.3333, 0.8333, 0.1126], ["Si", 0.1667, 1.0, 0.1126], ["Si", 0.3333, 0.3333, 0.1126], ["Si", 0.5, 0.6667, 0.1126], ["Si", 0.5, 0.1667, 0.1126], ["Si", 0.6667, 0.5, 0.1126], ["Si", 0.8333, 0.8333, 0.1126], ["Si", 0.6667, 1.0, 0.1126], ["Si", 0.8333, 0.3333, 0.1126], ["Si", 0.0, 0.6667, 0.1126], ["Si", 0.0, 0.1667, 0.1126], ["C", 0.1667, 0.6667, 0.1267], ["C", 0.3333, 0.0, 0.1267], ["C", 0.1667, 0.1667, 0.1267], ["C", 0.3333, 0.5, 0.1267], ["C", 0.5, 0.8333, 0.1267], ["C", 0.5, 0.3333, 0.1267], ["C", 0.6667, 0.6667, 0.1267], ["C", 0.8333, 0.0, 0.1267], ["C", 0.6667, 0.1667, 0.1267], ["C", 0.8333, 0.5, 0.1267], ["C", 0.0, 0.8333, 0.1267], ["C", 0.0, 0.3333, 0.1267], ["Si", 0.1667, 0.6667, 0.1689], ["Si", 0.3333, 0.0, 0.1689], ["Si", 0.1667, 0.1667, 0.1689], ["Si", 0.3333, 0.5, 0.1689], ["Si", 0.5, 0.8333, 0.1689], ["Si", 0.5, 0.3333, 0.1689], ["Si", 0.6667, 0.6667, 0.1689], ["Si", 0.8333, 0.0, 0.1689], ["Si", 0.6667, 0.1667, 0.1689], ["Si", 0.8333, 0.5, 0.1689], ["Si", 0.0, 0.8333, 0.1689], ["Si", 0.0, 0.3333, 0.1689], ["C", 1.0, 0.5, 0.1829], ["C", 0.1667, 0.8333, 0.1829], ["C", 0.0, 0.0, 0.1829], ["C", 0.1667, 0.3333, 0.1829], ["C", 0.3333, 0.6667, 0.1829], ["C", 0.3333, 0.1667, 0.1829], ["C", 0.5, 0.5, 0.1829], ["C", 0.6667, 0.8333, 0.1829], ["C", 0.5, 1.0, 0.1829], ["C", 0.6667, 0.3333, 0.1829], ["C", 0.8333, 0.6667, 0.1829], ["C", 0.8333, 0.1667, 0.1829], ["Si", 1.0, 0.5, 0.2252], ["Si", 0.1667, 0.8333, 0.2252], ["Si", 0.0, 0.0, 0.2252], ["Si", 0.1667, 0.3333, 0.2252], ["Si", 0.3333, 0.6667, 0.2252], ["Si", 0.3333, 0.1667, 0.2252], ["Si", 0.5, 0.5, 0.2252], ["Si", 0.6667, 0.8333, 0.2252], ["Si", 0.5, 1.0, 0.2252], ["Si", 0.6667, 0.3333, 0.2252], ["Si", 0.8333, 0.6667, 0.2252], ["Si", 0.8333, 0.1667, 0.2252], ["C", 0.1667, 0.6667, 0.2393], ["C", 0.3333, 0.0, 0.2393], ["C", 0.1667, 0.1667, 0.2393], ["C", 0.3333, 0.5, 0.2393], ["C", 0.5, 0.8333, 0.2393], ["C", 0.5, 0.3333, 0.2393], ["C", 0.6667, 0.6667, 0.2393], ["C", 0.8333, 0.0, 0.2393], ["C", 0.6667, 0.1667, 0.2393], ["C", 0.8333, 0.5, 0.2393], ["C", 0.0, 0.8333, 0.2393], ["C", 0.0, 0.3333, 0.2393], ["H", 0.1667, 0.6667, 0.2632], ["H", 0.3333, 0.0, 0.2632], ["H", 0.1667, 0.1667, 0.2632], ["H", 0.3333, 0.5, 0.2632], ["H", 0.5, 0.8333, 0.2632], ["H", 0.5, 0.3333, 0.2632], ["H", 0.6667, 0.6667, 0.2632], ["H", 0.8333, 0.0, 0.2632], ["H", 0.6667, 0.1667, 0.2632], ["H", 0.8333, 0.5, 0.2632], ["H", 0.0, 0.8333, 0.2632], ["H", 0.0, 0.3333, 0.2632], ["O", 0.3294, 0.3652, 0.9127], ["O", 0.5267, 0.2516, 0.7915], ["Hf", 0.3166, 0.9703, 0.6797], ["O", 0.8353, 0.1713, 0.9619], ["O", 0.8931, 0.5028, 0.9033], ["Hf", 0.9855, 0.1461, 0.677], ["O", 0.3258, 0.6801, 0.965], ["O", 0.6736, 0.3056, 0.6506], ["O", 0.8507, 0.6748, 0.9624], ["La", 0.3789, 0.1867, 0.7455], ["La", 0.6963, 0.8363, 0.7896], ["O", 0.0246, 0.348, 0.9087], ["O", 0.9396, 0.3718, 0.849], ["O", 0.3314, 0.1656, 0.6531], ["O", 0.6962, 0.1942, 0.91], ["O", 0.4827, 0.4928, 0.6484], ["Hf", 0.4984, 0.5577, 0.7354], ["O", 0.6996, 0.3438, 0.963], ["Hf", 0.8248, 0.7886, 0.6796], ["O", 0.3704, 0.3988, 0.7657], ["O", 0.3961, 0.9877, 0.7624], ["O", 0.015, 0.2339, 0.7999], ["O", 0.1638, 0.8347, 0.9632], ["O", 0.6966, 0.5159, 0.8318], ["O", 0.1678, 0.6452, 0.8315], ["O", 0.2887, 0.5357, 0.8726], ["O", 0.9197, 0.9799, 0.7048], ["O", 0.6416, 0.6032, 0.7704], ["Hf", 0.8675, 0.3469, 0.9352], ["O", 0.7535, 0.878, 0.8389], ["O", 0.4986, 0.0036, 0.6502], ["O", 0.5084, 0.5047, 0.9626], ["O", 0.663, 0.1195, 0.8354], ["O", 0.3206, 0.1694, 0.9613], ["Hf", 0.3258, 0.3546, 0.8681], ["O", 0.9256, 0.9536, 0.7643], ["O", 0.4924, 0.8414, 0.808], ["O", 0.3427, 0.6719, 0.6484], ["Hf", 0.5067, 0.9311, 0.7352], ["La", 0.9374, 0.1787, 0.7506], ["O", 0.5146, 0.8546, 0.9038], ["La", 0.406, 0.6068, 0.9285], ["Hf", 0.0841, 0.5073, 0.878], ["O", 0.4761, 0.3774, 0.7114], ["Hf", 0.0195, 0.8706, 0.7388], ["O", 0.005, 0.8253, 0.8347], ["O", 0.4804, 0.3008, 0.8751], ["O", 0.1765, 0.8451, 0.6495], ["O", 0.913, 0.7185, 0.7099], ["La", 0.1175, 0.517, 0.6977], ["O", 0.8831, 0.2476, 0.6996], ["Hf", 0.0453, 0.7029, 0.9317], ["O", 0.1303, 0.1923, 0.8684], ["O", 0.5203, 0.0122, 0.9626], ["O", 0.6737, 0.0438, 0.7657], ["O", 0.6341, 0.6899, 0.7007], ["O", 0.978, 0.9845, 0.649], ["O", 0.0927, 0.4339, 0.7489], ["O", 0.824, 0.1432, 0.6475], ["O", 0.6642, 0.8188, 0.6489], ["O", 0.1566, 0.2541, 0.704], ["Hf", 0.5424, 0.4419, 0.8014], ["O", 0.3858, 0.4414, 0.8253], ["O", 0.4895, 0.7402, 0.7461], ["Hf", 0.6505, 0.0034, 0.9313], ["O", 0.3437, 0.8112, 0.7005], ["O", 0.8303, 0.6665, 0.6478], ["O", 0.9676, 0.8132, 0.9099], ["O", 0.1663, 0.347, 0.9632], ["O", 0.1776, 0.7018, 0.8997], ["La", 0.907, 0.132, 0.8471], ["O", 0.1585, 0.3145, 0.6492], ["Hf", 0.1447, 0.8047, 0.8132], ["La", 0.5083, 0.3209, 0.9316], ["O", 0.3393, 0.9613, 0.8269], ["O", 0.6569, 0.664, 0.9085], ["O", 0.6331, 0.9596, 0.6979], ["O", 0.6591, 0.8411, 0.9623], ["La", 0.0953, 0.1708, 0.9286], ["O", 0.0155, 0.495, 0.6515], ["O", 0.2035, 0.9939, 0.7139], ["O", 0.0885, 0.79, 0.7703], ["La", 0.4124, 0.8032, 0.8577], ["O", 0.002, 0.5209, 0.9622], ["O", 0.5081, 0.1135, 0.7066], ["Hf", 0.6834, 0.1629, 0.6781], ["La", 0.7001, 0.3223, 0.8612], ["Hf", 0.3428, 0.3535, 0.6778], ["O", 0.8267, 0.9896, 0.9131], ["Hf", 0.8063, 0.81, 0.9358], ["O", 0.977, 0.9805, 0.9638], ["La", 0.8104, 0.7251, 0.8644], ["Hf", 0.497, 0.7518, 0.6797], ["O", 0.3543, 0.5423, 0.6989], ["La", 0.1925, 0.4635, 0.7957], ["Hf", 0.5218, 0.0445, 0.8015]]}, "structure_after_r2scan": {"lattice_angstrom": [[9.228, 5.328, 0.0], [-9.228, 5.328, 0.0], [0.0, 0.0, 44.722]], "sites_fractional": [["Si", 0.9999, 0.4972, 0.615], ["Si", 0.1649, 0.8309, 0.6134], ["Si", 0.9956, 0.9943, 0.6119], ["Si", 0.1636, 0.3298, 0.6117], ["Si", 0.3306, 0.665, 0.6123], ["Si", 0.3327, 0.1657, 0.6146], ["Si", 0.4975, 0.4987, 0.6123], ["Si", 0.6649, 0.8291, 0.6114], ["Si", 0.4987, 0.9982, 0.6126], ["Si", 0.6674, 0.3292, 0.6143], ["Si", 0.8311, 0.6617, 0.612], ["Si", 0.8296, 0.1604, 0.6106], ["C", 0.1643, 0.6648, 0.5993], ["C", 0.3323, 0.9995, 0.5997], ["C", 0.1656, 0.1629, 0.5994], ["C", 0.33, 0.4976, 0.5985], ["C", 0.4989, 0.8321, 0.5987], ["C", 0.4998, 0.3309, 0.6002], ["C", 0.6645, 0.6631, 0.5981], ["C", 0.8311, 0.9954, 0.5976], ["C", 0.6643, 0.1633, 0.5984], ["C", 0.8326, 0.4955, 0.5996], ["C", 0.9991, 0.8303, 0.5987], ["C", 0.9975, 0.33, 0.5989], ["Si", 0.1657, 0.6662, 0.5569], ["Si", 0.3332, 0.0003, 0.5569], ["Si", 0.1668, 0.1658, 0.5567], ["Si", 0.3325, 0.4996, 0.5564], ["Si", 0.4998, 0.8334, 0.5564], ["Si", 0.5001, 0.3326, 0.5572], ["Si", 0.6661, 0.6658, 0.5562], ["Si", 0.8328, 0.9989, 0.5559], ["Si", 0.666, 0.1662, 0.5563], ["Si", 0.8332, 0.4988, 0.5571], ["Si", 0.0001, 0.8328, 0.5565], ["Si", 0.9997, 0.3333, 0.5566], ["C", 0.1667, 0.5, 0.5425], ["C", 0.3333, 0.8333, 0.5425], ["C", 0.1667, 1.0, 0.5425], ["C", 0.3333, 0.3333, 0.5425], ["C", 0.5, 0.6667, 0.5425], ["C", 0.5, 0.1667, 0.5425], ["C", 0.6667, 0.5, 0.5425], ["C", 0.8333, 0.8333, 0.5425], ["C", 0.6667, 1.0, 0.5425], ["C", 0.8333, 0.3333, 0.5425], ["C", 0.0, 0.6667, 0.5425], ["C", 0.0, 0.1667, 0.5425], ["Si", 0.1667, 0.5, 0.5002], ["Si", 0.3333, 0.8333, 0.5002], ["Si", 0.1667, 1.0, 0.5002], ["Si", 0.3333, 0.3333, 0.5002], ["Si", 0.5, 0.6667, 0.5002], ["Si", 0.5, 0.1667, 0.5002], ["Si", 0.6667, 0.5, 0.5002], ["Si", 0.8333, 0.8333, 0.5002], ["Si", 0.6667, 1.0, 0.5002], ["Si", 0.8333, 0.3333, 0.5002], ["Si", 0.0, 0.6667, 0.5002], ["Si", 0.0, 0.1667, 0.5002], ["C", 0.1667, 0.6667, 0.4861], ["C", 0.3333, 0.0, 0.4861], ["C", 0.1667, 0.1667, 0.4861], ["C", 0.3333, 0.5, 0.4861], ["C", 0.5, 0.8333, 0.4861], ["C", 0.5, 0.3333, 0.4861], ["C", 0.6667, 0.6667, 0.4861], ["C", 0.8333, 0.0, 0.4861], ["C", 0.6667, 0.1667, 0.4861], ["C", 0.8333, 0.5, 0.4861], ["C", 0.0, 0.8333, 0.4861], ["C", 0.0, 0.3333, 0.4861], ["Si", 0.1667, 0.6667, 0.4439], ["Si", 0.3333, 0.0, 0.4439], ["Si", 0.1667, 0.1667, 0.4439], ["Si", 0.3333, 0.5, 0.4439], ["Si", 0.5, 0.8333, 0.4439], ["Si", 0.5, 0.3333, 0.4439], ["Si", 0.6667, 0.6667, 0.4439], ["Si", 0.8333, 0.0, 0.4439], ["Si", 0.6667, 0.1667, 0.4439], ["Si", 0.8333, 0.5, 0.4439], ["Si", 0.0, 0.8333, 0.4439], ["Si", 0.0, 0.3333, 0.4439], ["C", 1.0, 0.5, 0.4299], ["C", 0.1667, 0.8333, 0.4299], ["C", 0.0, 0.0, 0.4299], ["C", 0.1667, 0.3333, 0.4299], ["C", 0.3333, 0.6667, 0.4299], ["C", 0.3333, 0.1667, 0.4299], ["C", 0.5, 0.5, 0.4299], ["C", 0.6667, 0.8333, 0.4299], ["C", 0.5, 1.0, 0.4299], ["C", 0.6667, 0.3333, 0.4299], ["C", 0.8333, 0.6667, 0.4299], ["C", 0.8333, 0.1667, 0.4299], ["Si", 1.0, 0.5, 0.3876], ["Si", 0.1667, 0.8333, 0.3876], ["Si", 0.0, 0.0, 0.3876], ["Si", 0.1667, 0.3333, 0.3876], ["Si", 0.3333, 0.6667, 0.3876], ["Si", 0.3333, 0.1667, 0.3876], ["Si", 0.5, 0.5, 0.3876], ["Si", 0.6667, 0.8333, 0.3876], ["Si", 0.5, 1.0, 0.3876], ["Si", 0.6667, 0.3333, 0.3876], ["Si", 0.8333, 0.6667, 0.3876], ["Si", 0.8333, 0.1667, 0.3876], ["C", 0.1667, 0.6667, 0.3735], ["C", 0.3333, 0.0, 0.3735], ["C", 0.1667, 0.1667, 0.3735], ["C", 0.3333, 0.5, 0.3735], ["C", 0.5, 0.8333, 0.3735], ["C", 0.5, 0.3333, 0.3735], ["C", 0.6667, 0.6667, 0.3735], ["C", 0.8333, 0.0, 0.3735], ["C", 0.6667, 0.1667, 0.3735], ["C", 0.8333, 0.5, 0.3735], ["C", 0.0, 0.8333, 0.3735], ["C", 0.0, 0.3333, 0.3735], ["H", 0.1667, 0.6667, 0.3495], ["H", 0.3333, 0.0, 0.3495], ["H", 0.1667, 0.1667, 0.3495], ["H", 0.3333, 0.5, 0.3495], ["H", 0.5, 0.8333, 0.3495], ["H", 0.5, 0.3333, 0.3495], ["H", 0.6667, 0.6667, 0.3495], ["H", 0.8333, 0.0, 0.3495], ["H", 0.6667, 0.1667, 0.3495], ["H", 0.8333, 0.5, 0.3495], ["H", 0.0, 0.8333, 0.3495], ["H", 0.0, 0.3333, 0.3495], ["Si", 0.0041, 0.5078, 0.0009], ["Si", 0.1698, 0.8372, 0.0004], ["Si", 0.9985, 0.9992, 0.0005], ["Si", 0.1681, 0.3372, 0.9996], ["Si", 0.3327, 0.669, 0.0004], ["Si", 0.3302, 0.167, 0.9984], ["Si", 0.5021, 0.5019, 0.9993], ["Si", 0.6639, 0.8358, 0.0002], ["Si", 0.5026, 0.003, 0.9992], ["Si", 0.6725, 0.337, 0.0008], ["Si", 0.8382, 0.6703, 0.9999], ["Si", 0.8345, 0.1691, 0.0005], ["C", 0.1682, 0.6704, 0.0148], ["C", 0.3361, 0.0038, 0.0131], ["C", 0.1656, 0.1678, 0.0136], ["C", 0.3358, 0.5023, 0.0139], ["C", 0.5001, 0.836, 0.0142], ["C", 0.5014, 0.3338, 0.0128], ["C", 0.6694, 0.6703, 0.013], ["C", 0.8323, 0.0015, 0.0139], ["C", 0.6686, 0.1689, 0.0142], ["C", 0.8359, 0.5043, 0.0145], ["C", 0.0022, 0.8355, 0.0145], ["C", 0.0006, 0.3374, 0.0136], ["Si", 0.1667, 0.6671, 0.0566], ["Si", 0.3339, 0.0008, 0.0558], ["Si", 0.1666, 0.1667, 0.0559], ["Si", 0.3338, 0.5002, 0.056], ["Si", 0.5, 0.8338, 0.0562], ["Si", 0.4997, 0.3329, 0.0557], ["Si", 0.6671, 0.6674, 0.0559], ["Si", 0.8328, 0.0002, 0.0562], ["Si", 0.6667, 0.1667, 0.0563], ["Si", 0.8339, 0.501, 0.0565], ["Si", 0.0004, 0.8335, 0.0564], ["Si", 1.0, 0.3341, 0.0561], ["C", 0.1667, 0.5, 0.0703], ["C", 0.3333, 0.8333, 0.0703], ["C", 0.1667, 1.0, 0.0703], ["C", 0.3333, 0.3333, 0.0703], ["C", 0.5, 0.6667, 0.0703], ["C", 0.5, 0.1667, 0.0703], ["C", 0.6667, 0.5, 0.0703], ["C", 0.8333, 0.8333, 0.0703], ["C", 0.6667, 1.0, 0.0703], ["C", 0.8333, 0.3333, 0.0703], ["C", 0.0, 0.6667, 0.0703], ["C", 0.0, 0.1667, 0.0703], ["Si", 0.1667, 0.5, 0.1126], ["Si", 0.3333, 0.8333, 0.1126], ["Si", 0.1667, 1.0, 0.1126], ["Si", 0.3333, 0.3333, 0.1126], ["Si", 0.5, 0.6667, 0.1126], ["Si", 0.5, 0.1667, 0.1126], ["Si", 0.6667, 0.5, 0.1126], ["Si", 0.8333, 0.8333, 0.1126], ["Si", 0.6667, 1.0, 0.1126], ["Si", 0.8333, 0.3333, 0.1126], ["Si", 0.0, 0.6667, 0.1126], ["Si", 0.0, 0.1667, 0.1126], ["C", 0.1667, 0.6667, 0.1267], ["C", 0.3333, 0.0, 0.1267], ["C", 0.1667, 0.1667, 0.1267], ["C", 0.3333, 0.5, 0.1267], ["C", 0.5, 0.8333, 0.1267], ["C", 0.5, 0.3333, 0.1267], ["C", 0.6667, 0.6667, 0.1267], ["C", 0.8333, 0.0, 0.1267], ["C", 0.6667, 0.1667, 0.1267], ["C", 0.8333, 0.5, 0.1267], ["C", 0.0, 0.8333, 0.1267], ["C", 0.0, 0.3333, 0.1267], ["Si", 0.1667, 0.6667, 0.1689], ["Si", 0.3333, 0.0, 0.1689], ["Si", 0.1667, 0.1667, 0.1689], ["Si", 0.3333, 0.5, 0.1689], ["Si", 0.5, 0.8333, 0.1689], ["Si", 0.5, 0.3333, 0.1689], ["Si", 0.6667, 0.6667, 0.1689], ["Si", 0.8333, 0.0, 0.1689], ["Si", 0.6667, 0.1667, 0.1689], ["Si", 0.8333, 0.5, 0.1689], ["Si", 0.0, 0.8333, 0.1689], ["Si", 0.0, 0.3333, 0.1689], ["C", 1.0, 0.5, 0.1829], ["C", 0.1667, 0.8333, 0.1829], ["C", 0.0, 0.0, 0.1829], ["C", 0.1667, 0.3333, 0.1829], ["C", 0.3333, 0.6667, 0.1829], ["C", 0.3333, 0.1667, 0.1829], ["C", 0.5, 0.5, 0.1829], ["C", 0.6667, 0.8333, 0.1829], ["C", 0.5, 1.0, 0.1829], ["C", 0.6667, 0.3333, 0.1829], ["C", 0.8333, 0.6667, 0.1829], ["C", 0.8333, 0.1667, 0.1829], ["Si", 1.0, 0.5, 0.2252], ["Si", 0.1667, 0.8333, 0.2252], ["Si", 0.0, 0.0, 0.2252], ["Si", 0.1667, 0.3333, 0.2252], ["Si", 0.3333, 0.6667, 0.2252], ["Si", 0.3333, 0.1667, 0.2252], ["Si", 0.5, 0.5, 0.2252], ["Si", 0.6667, 0.8333, 0.2252], ["Si", 0.5, 1.0, 0.2252], ["Si", 0.6667, 0.3333, 0.2252], ["Si", 0.8333, 0.6667, 0.2252], ["Si", 0.8333, 0.1667, 0.2252], ["C", 0.1667, 0.6667, 0.2393], ["C", 0.3333, 0.0, 0.2393], ["C", 0.1667, 0.1667, 0.2393], ["C", 0.3333, 0.5, 0.2393], ["C", 0.5, 0.8333, 0.2393], ["C", 0.5, 0.3333, 0.2393], ["C", 0.6667, 0.6667, 0.2393], ["C", 0.8333, 0.0, 0.2393], ["C", 0.6667, 0.1667, 0.2393], ["C", 0.8333, 0.5, 0.2393], ["C", 0.0, 0.8333, 0.2393], ["C", 0.0, 0.3333, 0.2393], ["H", 0.1667, 0.6667, 0.2632], ["H", 0.3333, 0.0, 0.2632], ["H", 0.1667, 0.1667, 0.2632], ["H", 0.3333, 0.5, 0.2632], ["H", 0.5, 0.8333, 0.2632], ["H", 0.5, 0.3333, 0.2632], ["H", 0.6667, 0.6667, 0.2632], ["H", 0.8333, 0.0, 0.2632], ["H", 0.6667, 0.1667, 0.2632], ["H", 0.8333, 0.5, 0.2632], ["H", 0.0, 0.8333, 0.2632], ["H", 0.0, 0.3333, 0.2632], ["O", 0.3347, 0.3724, 0.9121], ["O", 0.5404, 0.2699, 0.7907], ["Hf", 0.3189, 0.9823, 0.6789], ["O", 0.8323, 0.1718, 0.9628], ["O", 0.898, 0.5075, 0.9062], ["Hf", 0.9875, 0.1562, 0.6765], ["O", 0.3268, 0.6727, 0.9646], ["O", 0.6702, 0.3067, 0.6506], ["O", 0.8525, 0.6782, 0.9626], ["La", 0.387, 0.1961, 0.7461], ["La", 0.7118, 0.8546, 0.7883], ["O", 0.017, 0.3385, 0.9114], ["O", 0.9661, 0.4129, 0.8501], ["O", 0.3319, 0.1676, 0.653], ["O", 0.691, 0.2002, 0.9112], ["O", 0.4834, 0.4971, 0.6486], ["Hf", 0.506, 0.5686, 0.7348], ["O", 0.6961, 0.3452, 0.964], ["Hf", 0.8253, 0.7958, 0.678], ["O", 0.3829, 0.41, 0.7654], ["O", 0.394, 0.9861, 0.7659], ["O", 0.0297, 0.2699, 0.7973], ["O", 0.1667, 0.8343, 0.964], ["O", 0.7056, 0.5407, 0.8324], ["O", 0.219, 0.6837, 0.8167], ["O", 0.2943, 0.5471, 0.8737], ["O", 0.9171, 0.9866, 0.7036], ["O", 0.6521, 0.6186, 0.7695], ["Hf", 0.8605, 0.3464, 0.9374], ["O", 0.8169, 0.9185, 0.8341], ["O", 0.499, 0.0034, 0.6504], ["O", 0.5109, 0.5032, 0.9628], ["O", 0.6972, 0.1702, 0.8337], ["O", 0.3219, 0.1685, 0.9616], ["Hf", 0.3365, 0.3681, 0.8674], ["O", 0.9342, 0.986, 0.7627], ["O", 0.5372, 0.8809, 0.8148], ["O", 0.3387, 0.6743, 0.6486], ["Hf", 0.5018, 0.9339, 0.7361], ["La", 0.9415, 0.206, 0.7492], ["O", 0.5179, 0.8613, 0.9033], ["La", 0.4253, 0.6176, 0.9283], ["Hf", 0.089, 0.5039, 0.884], ["O", 0.4787, 0.3856, 0.7112], ["Hf", 0.0193, 0.8982, 0.7354], ["O", 0.0431, 0.8047, 0.8379], ["O", 0.4881, 0.3111, 0.8748], ["O", 0.1755, 0.845, 0.6502], ["O", 0.9188, 0.7335, 0.7086], ["La", 0.1223, 0.5528, 0.6962], ["O", 0.8795, 0.252, 0.699], ["Hf", 0.0457, 0.7059, 0.9328], ["O", 0.1405, 0.2082, 0.8669], ["O", 0.5208, 0.0103, 0.9629], ["O", 0.6749, 0.0551, 0.7649], ["O", 0.6378, 0.7029, 0.701], ["O", 0.9785, 0.9891, 0.6489], ["O", 0.0998, 0.4601, 0.7446], ["O", 0.8211, 0.1435, 0.6474], ["O", 0.6635, 0.8225, 0.6486], ["O", 0.1566, 0.2561, 0.7044], ["Hf", 0.5557, 0.4595, 0.8009], ["O", 0.3994, 0.4592, 0.8249], ["O", 0.4815, 0.742, 0.7485], ["Hf", 0.6528, 0.0085, 0.9311], ["O", 0.3411, 0.8174, 0.7009], ["O", 0.8291, 0.6658, 0.6479], ["O", 0.9808, 0.8278, 0.911], ["O", 0.1629, 0.3391, 0.9637], ["O", 0.1811, 0.7074, 0.9007], ["La", 0.9276, 0.1671, 0.8425], ["O", 0.1599, 0.3166, 0.649], ["Hf", 0.1787, 0.8385, 0.8073], ["La", 0.5063, 0.3167, 0.9315], ["O", 0.3631, 0.9896, 0.8279], ["O", 0.6704, 0.6722, 0.9073], ["O", 0.6295, 0.9621, 0.6988], ["O", 0.6599, 0.8393, 0.9622], ["La", 0.0985, 0.172, 0.9282], ["O", 0.0102, 0.4944, 0.651], ["O", 0.2111, 0.0119, 0.7127], ["O", 0.089, 0.8286, 0.7678], ["La", 0.3972, 0.8142, 0.8589], ["O", 0.0013, 0.5208, 0.9633], ["O", 0.5085, 0.1183, 0.7075], ["Hf", 0.682, 0.1654, 0.678], ["La", 0.7191, 0.3565, 0.8617], ["Hf", 0.3418, 0.362, 0.6784], ["O", 0.8299, 0.9954, 0.9142], ["Hf", 0.8123, 0.816, 0.9357], ["O", 0.9807, 0.9846, 0.9641], ["La", 0.8445, 0.7597, 0.8629], ["Hf", 0.4975, 0.7594, 0.6792], ["O", 0.3578, 0.5513, 0.699], ["La", 0.2202, 0.4962, 0.7906], ["Hf", 0.5452, 0.0681, 0.8027]]}, "definitions": "The barrier for holes is the channel's valence edge less the insulator's, and that for electrons is the insulator's conduction edge less the channel's. By our own rule, the glass's valence edge passes over one filled level for every 20 anions, which in oxides usually puts it 0.2 to 0.7 eV under the highest, and with nitrogen can put it further. Its conduction edge passes over up to as many empty levels that are spread over fewer than ten atoms.", "run_times": ["r²SCAN and HSE06 on the channel's crystal (8 atoms): 8 s on 16 vCPUs (Intel Xeon).", "melt, quench and vibrations of the glass with PET-MAD, 6 runs (98 atoms): 1,473 to 1,861 s each on 4 vCPUs (AMD EPYC).", "r²SCAN relaxation of the glass in the DFT code, 6 runs (98 atoms): 194 to 507 s each on 16 vCPUs (AMD EPYC, Intel Xeon).", "levels of the glass in the DFT code, once with HSE06 and twice with dielectric-dependent PBE0, 6 runs (98 atoms): 481 to 1,260 s each on 16 vCPUs (AMD EPYC, Intel Xeon).", "melt and quench of the insulator on the channel with PET-MAD, 10 runs (264 atoms): 728 to 1,392 s each on 16 vCPUs (AMD EPYC, Intel Xeon).", "r²SCAN relaxation of the stack in the DFT code, 10 runs (360 atoms): 222 to 858 s each on 16 vCPUs (AMD EPYC, Intel Xeon)."]}